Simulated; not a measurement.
{"material": "amorphous HfSiO₄", "defect": "interstitial Ru", "method": "These results are calculated by density functional theory, in the hybrid HSE06 unless a key names another functional. The film is modelled by 6 periodic cells, with no surface, which were chosen from 8 for a low energy, a wide gap and few dangling bonds. First the learned potential PET-MAD-S 1.6 quenched them from the melt at about 70 K/ps, with springs to keep hot anions from pairing. r²SCAN then aged each by keeping whichever of over 100 local disturbances lowered it, and r²SCAN+rVV10 relaxed it to zero stress. Plain r²SCAN then relaxed its atoms once more. Each site is a random hollow of a cell. The film only relaxes about the defect, and isn't melted or annealed with it, so an impurity that was there during growth may be bonded otherwise. The search can move the defect by a bond or more, and to another place at each charge. Our plane-wave PAW DFT code relaxed each charge at fixed volume and spin, first in r²SCAN (500 eV) from distorted starts and from the neighbouring charges' structures, and then in HSE06 (450 eV) from the best of those, at Γ. Spin–orbit coupling and zero-point motion are left out. Charged cells have Kumagai and Oba's correction, and vertical levels that of Gake et al., both in our own code, with the film's dielectric constants from perturbation theory in r²SCAN, at Γ in one to three of its cells.", "known_error": "In our tests, mostly on vacancies, H and main-group guests in oxides and nitrides, a site's thermodynamic level in HSE06 moved by 0.05 eV in VASP at the same structures (root mean square), by 0.2 in a cell four times as large, and by 0.2 with 60% more starts, which moved a mean of six sites by 0.1. Most hardly moved, and a few by 1 eV or more. Those starts moved HSE06's vertical levels by 0.4 eV, and formation energies in both HSE06 and r²SCAN by 0.2, apart from two sites in Si₃N₄. Where we compared them, HSE06's gaps of such cells lay from about 1.5 eV under measured ones (SiO₂ and AlN) to about 1 over (Nb₂O₅), so whether a level near an edge is in a real film's gap isn't settled.", "check_against_measurements": "In HSE06, eleven vertical levels in amorphous oxides were 0.9 eV from measured absorption, photoemission and detrapping energies (root mean square), which misses our bar of 0.6, though an absorption also has the attraction that these leave out. The error in a change was 1.2 eV, against 2.1 for predicting none. HSE06's thermodynamic levels in two silicate glasses failed against redox potentials in melts: under 80% of pairs were in order, and changes were worse than predicting none. A melt compensates each charge and these cells don't, and the errors follow the defect's charge, by about 1 eV for each unit.", "definitions": "A level is the Fermi level at which two relaxed charges are equal in energy, whatever barrier lies between them. A vertical level keeps the atoms of its first charge, and has no attraction between electron and hole. Each method's edges are its own highest filled and lowest empty levels of the same cell with nothing added. They can be tail states, and they and the film's own traps can lie on the miscoordinated atoms that a fast quench leaves. U is the level at which a charge gains an electron less that at which it loses one. It is given only at sites where every carrier is on or beside the defect, and the spin on the Ru changes in both steps with no bond between anions made or broken, so its mean needn't be the difference of the mean levels. A carrier counts as spread if under about half of it lies in a sphere of 15 atoms' volume. So small a cell can't hold a shallow, hydrogen-like state. A state with no unpaired electron is spin-restricted. Each method has its own state of each charge, which is the lowest that it found, except that one with a spread carrier has to be 0.7 eV lower to count, and one with a carrier trapped elsewhere 0.5 eV. Charges that weren't tried can be lower, as the film itself can trap further carriers. A bond is any contact within 0.45 Å of the covalent radii's sum that no third atom bridges at over 80°. Formation energies have the Fermi level at the method's own valence edge, and exchange atoms with hcp Ru. They leave out what the glass itself gained, where undoing the defect shows a gain. If the Ru held all the change, its formal valence would be the charge. An atom's spin or share is that in its Voronoi cell.", "charges_tried": ["+3", "+2", "+1", "0"], "charges_left_out_as_too_large_for_the_cell": ["+6", "+5", "+4"], "site": "1 of 6", "place_angstrom": [10.62, 1.43, 10.45], "the_host_cells_atoms_by_number_of_bonds_in_r2scan": {"Hf": {"5": 2, "6": 12, "7": 2, "8": 2}, "O": {"2": 36, "3": 31, "4": 5}, "Si": {"4": 17, "5": 1}}, "structure_before_relaxing_made_from_the_r2scan_host": {"lattice_angstrom": [[11.572, 0.355, 0.356], [0.357, 11.033, -0.283], [0.352, -0.285, 11.253]], "positions_angstrom": {"Hf1": [3.25, 3.2, 6.67], "Hf2": [8.77, 5.44, 6.01], "Hf3": [0.59, 6.2, 6.61], "Hf4": [2.67, 8.62, 6.15], "Hf5": [2.84, 6.57, 9.41], "Hf6": [0.67, 9.71, -0.12], "Hf7": [3.5, 2.41, 3.36], "Hf8": [0.32, 1.63, 1.77], "Hf9": [6.57, 3.13, 6.55], "Hf10": [3.47, 0.75, 0.31], "Hf11": [0.49, 3.52, 4.79], "Hf12": [5.27, 6.72, 6.67], "Hf13": [10.59, 7.65, 10.1], "Hf14": [1.68, 0.74, 9.2], "Hf15": [11.48, 4.37, 10.07], "Hf16": [1.31, 0.48, 5.88], "Hf17": [6.05, 4.79, 9.26], "Hf18": [9.54, 1.51, 6.75], "O19": [0.95, 11.45, 3.17], "O20": [2.25, 2.2, 5.0], "O21": [1.36, 9.3, 1.7], "O22": [9.23, 7.22, 6.86], "O23": [10.44, 0.63, 1.52], "O24": [2.72, 4.37, 1.02], "O25": [3.57, 7.61, -0.39], "O26": [12.03, 2.6, 9.55], "O27": [6.79, 7.86, 6.3], "O28": [2.51, 6.87, 7.48], "O29": [1.27, 7.74, 10.05], "O30": [8.77, 8.81, 4.76], "O31": [7.35, 1.3, 6.93], "O32": [4.82, 6.25, 8.56], "O33": [0.79, 5.78, 1.98], "O34": [4.19, 7.6, 5.08], "O35": [7.98, 6.93, 1.69], "O36": [8.7, 7.55, 10.51], "O37": [-0.24, 2.93, 3.08], "O38": [8.14, 6.01, 4.29], "O39": [10.87, 5.4, 5.78], "O40": [4.35, 8.7, 7.47], "O41": [11.38, 2.32, 6.17], "O42": [5.96, 10.83, 7.88], "O43": [2.33, 1.64, 7.45], "O44": [4.88, 3.63, 7.69], "O45": [1.59, -0.82, 7.57], "O46": [10.54, 9.04, 8.75], "O47": [7.94, 2.31, 10.97], "O48": [0.63, 8.27, 6.69], "O49": [7.37, 4.51, 2.29], "O50": [1.61, 0.21, 11.35], "O51": [9.88, 5.38, 2.55], "O52": [4.13, 5.16, 5.46], "O53": [1.75, 9.58, 4.54], "O54": [8.53, -0.8, 2.84], "O55": [9.13, 0.39, 5.13], "O56": [3.86, 10.68, 9.33], "O57": [8.26, 9.83, 7.06], "O58": [7.31, 3.33, 8.68], "O59": [2.26, 4.65, 9.83], "O60": [8.8, 3.46, 6.42], "O61": [4.78, 4.02, 10.45], "O62": [3.35, 6.24, 2.9], "O63": [3.01, 2.12, 10.37], "O64": [1.59, 4.37, 6.51], "O65": [11.44, 6.11, 8.83], "O66": [4.05, 9.95, 0.64], "O67": [9.31, 1.62, 8.73], "O68": [11.15, 5.99, 11.46], "O69": [11.04, 9.53, 3.81], "O70": [12.18, 10.65, 9.55], "O71": [4.76, 1.98, 5.74], "O72": [7.08, 1.96, 2.25], "O73": [11.33, 11.1, 6.94], "O74": [7.05, 5.64, 10.69], "O75": [2.15, 4.15, 3.54], "O76": [9.59, 4.01, 9.84], "O77": [5.38, 1.24, 0.36], "O78": [3.33, -0.32, 5.83], "O79": [6.33, 10.63, 5.29], "O80": [10.3, 9.41, 0.4], "O81": [6.86, 3.3, 4.59], "O82": [6.02, 8.14, 0.68], "O83": [4.99, 3.48, 2.77], "O84": [5.7, 8.91, 9.7], "O85": [4.37, 0.65, 3.6], "O86": [2.46, 1.77, 1.84], "O87": [7.9, 0.17, 0.53], "O88": [1.85, 6.72, 5.0], "O89": [11.48, 3.96, 0.87], "O90": [6.81, 5.27, 6.91], "Si91": [6.59, 3.31, 3.01], "Si92": [7.07, 10.86, 6.71], "Si93": [3.26, 3.67, 10.72], "Si94": [2.26, 5.2, 2.3], "Si95": [9.12, -0.37, 1.41], "Si96": [0.91, 9.81, 3.16], "Si97": [11.12, 5.43, 1.56], "Si98": [4.96, 9.76, 8.54], "Si99": [8.31, 8.41, 6.26], "Si100": [9.52, 10.05, 4.04], "Si101": [4.74, 8.7, -0.11], "Si102": [7.26, 7.19, 0.26], "Si103": [11.75, 9.94, 8.05], "Si104": [6.94, 1.49, 0.7], "Si105": [8.58, 2.77, 9.56], "Si106": [3.35, 6.29, 4.53], "Si107": [4.61, 0.39, 5.17], "Si108": [8.31, 5.74, 2.7], "Ru109": [10.62, 1.43, 10.45]}}, "gap_in_hse06_ev": 5.88, "gap_in_r2scan_ev": 4.72, "levels": [{"charges": "+3/+2", "above_valence_edge_in_hse06_ev": 2.3, "below_conduction_edge_in_hse06_ev": 3.58, "above_valence_edge_in_r2scan_ev": 1.6}, {"charges": "+2/+1", "above_valence_edge_in_hse06_ev": 3.75, "below_conduction_edge_in_hse06_ev": 2.12, "above_valence_edge_in_r2scan_ev": 2.8}, {"charges": "+1/0", "above_valence_edge_in_hse06_ev": 4.12, "below_conduction_edge_in_hse06_ev": 1.76, "above_valence_edge_in_r2scan_ev": 3.16}], "vertical_levels": [{"from_charge": "+3", "to_charge": "+2", "above_valence_edge_in_hse06_ev": 3.34, "below_conduction_edge_in_hse06_ev": 2.54}, {"from_charge": "+2", "to_charge": "+3", "above_valence_edge_in_hse06_ev": 1.2, "below_conduction_edge_in_hse06_ev": 4.68}, {"from_charge": "+1", "to_charge": "+2", "above_valence_edge_in_hse06_ev": 1.79, "below_conduction_edge_in_hse06_ev": 4.09}, {"from_charge": "+1", "to_charge": "0", "above_valence_edge_in_hse06_ev": 5.55, "below_conduction_edge_in_hse06_ev": 0.33}, {"from_charge": "0", "to_charge": "+1", "above_valence_edge_in_hse06_ev": 2.86, "below_conduction_edge_in_hse06_ev": 3.02}], "u_by_charge_in_hse06_ev": {"+2": 1.45, "+1": 0.37}, "states_in_hse06": [{"charge": "+3", "unpaired_electrons": 1, "carriers": "on or beside the defect", "lowest_of_the_charges_tried_at_fermi_levels": "below 2.30 eV", "formation_energy_in_r2scan_ev": -3.25, "correction_included_in_hse06_ev": 2.18, "bonds_of_the_added_Ru": "O at 1.93, O at 2.01, O at 2.05, O at 2.10, O at 2.17, O at 2.25 Å", "atoms_with_most_spin": [{"atom": "Ru109", "spin": 0.82}], "other_minima": [{"uncorrected_energy_over_this_in_hse06_ev": 0.56, "unpaired_electrons": 3}], "unpaired_electrons_tried_in_either_method": [1, 3, 5], "starts": {"HSE06": 2, "r²SCAN": 13}, "largest_force_ev_per_angstrom": 0.009, "relaxed_positions_of_atoms_that_moved_over_0.15_angstrom": {"Hf5": [2.97, 6.39, 9.35], "Hf6": [1.83, 9.21, 0.22], "Hf8": [0.41, 1.64, 1.62], "Hf10": [3.64, 0.85, 0.21], "Hf13": [10.83, 7.77, 10.32], "Hf16": [1.28, 0.54, 6.09], "Hf17": [6.05, 4.93, 9.15], "Hf18": [9.5, 1.48, 6.6], "O19": [0.85, 11.14, 2.58], "O21": [1.69, 8.74, 2.08], "O22": [9.38, 7.29, 6.69], "O23": [10.28, 1.1, 1.19], "O25": [3.46, 7.84, -0.39], "O26": [11.73, 2.4, 9.96], "O29": [1.47, 7.59, 10.11], "O30": [8.7, 8.86, 4.58], "O32": [4.9, 6.45, 8.5], "O35": [7.8, 6.75, 1.77], "O36": [8.93, 7.66, 10.83], "O37": [-0.07, 2.8, 3.07], "O38": [8.05, 5.83, 4.34], "O43": [2.15, 1.75, 7.62], "O45": [1.49, -0.87, 7.78], "O47": [8.34, 2.23, 10.97], "O49": [7.45, 4.27, 2.3], "O50": [1.75, -0.08, 11.31], "O53": [1.71, 9.81, 4.63], "O54": [8.77, -0.73, 2.66], "O55": [9.19, 0.39, 4.99], "O57": [8.35, 9.85, 6.92], "O58": [7.14, 3.24, 8.8], "O59": [2.0, 4.54, 9.8], "O61": [4.4, 4.63, 10.23], "O69": [11.08, 9.39, 3.85], "O70": [11.84, 11.01, 9.43], "O72": [7.2, 1.74, 2.15], "O74": [7.11, 5.79, 10.54], "O76": [9.53, 4.17, 9.61], "O77": [5.62, 1.13, 0.14], "O78": [3.27, -0.29, 6.08], "O80": [10.91, 9.57, 0.49], "O81": [6.83, 3.06, 4.56], "O83": [5.06, 3.17, 2.65], "O85": [4.2, 0.52, 3.73], "O86": [2.58, 1.72, 1.73], "O87": [8.25, 0.12, 0.24], "Si91": [6.65, 3.06, 2.97], "Si93": [3.14, 3.76, 10.71], "Si95": [9.48, -0.36, 1.29], "Si96": [0.95, 9.65, 3.19], "Si99": [8.4, 8.44, 6.1], "Si104": [7.15, 1.35, 0.6], "Si105": [8.56, 2.92, 9.45], "Si107": [4.52, 0.35, 5.29], "Si108": [8.26, 5.59, 2.75], "Ru109": [10.15, 1.13, 10.51]}}, {"charge": "+2", "unpaired_electrons": 0, "carriers": "on or beside the defect", "lowest_of_the_charges_tried_at_fermi_levels": "above 2.30 eV and below 3.75 eV", "formation_energy_in_r2scan_ev": -1.66, "correction_included_in_hse06_ev": 1.12, "bonds_of_the_added_Ru": "O at 2.04, O at 2.10, O at 2.13, O at 2.17, O at 2.25, O at 2.26 Å", "other_minima": [{"uncorrected_energy_over_this_in_hse06_ev": 0.33, "unpaired_electrons": 2}, {"uncorrected_energy_over_this_in_hse06_ev": 0.74, "unpaired_electrons": 4}], "unpaired_electrons_tried_in_either_method": [0, 2, 4], "starts": {"HSE06": 3, "r²SCAN": 20}, "largest_force_ev_per_angstrom": 0.01, "relaxed_positions_of_atoms_that_moved_over_0.15_angstrom": {"Hf5": [2.98, 6.4, 9.36], "Hf6": [1.79, 9.24, 0.17], "Hf10": [3.62, 0.88, 0.21], "Hf13": [10.8, 7.79, 10.3], "Hf16": [1.27, 0.53, 6.07], "Hf17": [6.06, 4.92, 9.16], "O19": [0.92, 11.25, 2.73], "O21": [1.66, 8.83, 2.04], "O22": [9.34, 7.29, 6.71], "O23": [10.28, 1.08, 1.34], "O25": [3.44, 7.87, -0.4], "O26": [11.76, 2.45, 9.89], "O29": [1.46, 7.6, 10.08], "O30": [8.72, 8.85, 4.59], "O32": [4.93, 6.46, 8.52], "O35": [7.78, 6.78, 1.78], "O36": [8.91, 7.67, 10.83], "O38": [8.06, 5.85, 4.34], "O43": [2.16, 1.72, 7.61], "O45": [1.51, -0.84, 7.73], "O47": [8.26, 2.29, 11.0], "O49": [7.44, 4.3, 2.31], "O50": [1.74, -0.04, 11.34], "O53": [1.71, 9.76, 4.65], "O54": [8.73, -0.77, 2.66], "O58": [7.14, 3.24, 8.79], "O59": [1.99, 4.57, 9.81], "O61": [4.39, 4.65, 10.23], "O70": [11.89, 10.93, 9.45], "O72": [7.17, 1.77, 2.18], "O74": [7.1, 5.79, 10.56], "O76": [9.51, 4.16, 9.59], "O77": [5.59, 1.15, 0.17], "O78": [3.28, -0.29, 6.04], "O80": [10.87, 9.57, 0.48], "O81": [6.81, 3.1, 4.58], "O83": [5.04, 3.23, 2.67], "O85": [4.23, 0.57, 3.71], "O86": [2.57, 1.76, 1.73], "O87": [8.22, 0.15, 0.27], "Si91": [6.63, 3.09, 2.98], "Si93": [3.13, 3.78, 10.71], "Si95": [9.45, -0.34, 1.3], "Si99": [8.37, 8.44, 6.1], "Si104": [7.13, 1.39, 0.61], "Si108": [8.25, 5.61, 2.76], "Ru109": [10.15, 1.16, 10.55]}}, {"charge": "+1", "unpaired_electrons": 3, "carriers": "on or beside the defect", "lowest_of_the_charges_tried_at_fermi_levels": "above 3.75 eV and below 4.12 eV", "formation_energy_in_r2scan_ev": 1.14, "correction_included_in_hse06_ev": 0.38, "bonds_of_the_added_Ru": "O at 2.21, O at 2.28, O at 2.31, O at 2.39 Å", "atoms_with_most_spin": [{"atom": "Ru109", "spin": 2.62}], "other_minima": [{"uncorrected_energy_over_this_in_hse06_ev": 0.25, "unpaired_electrons": 1}], "unpaired_electrons_tried_in_either_method": [1, 3, 5], "starts": {"HSE06": 3, "r²SCAN": 21}, "largest_force_ev_per_angstrom": 0.022, "relaxed_positions_of_atoms_that_moved_over_0.15_angstrom": {"Hf4": [2.54, 8.58, 6.22], "Hf5": [2.93, 6.45, 9.41], "Hf6": [1.16, 9.38, -0.21], "Hf7": [3.51, 2.67, 3.15], "Hf10": [3.51, 0.9, 0.21], "Hf13": [10.52, 7.61, 10.29], "Hf14": [1.7, 0.65, 9.0], "Hf16": [1.58, 0.52, 5.66], "Hf17": [6.0, 4.91, 9.16], "O19": [1.1, 11.41, 3.08], "O20": [2.38, 2.33, 4.89], "O21": [1.48, 9.18, 1.71], "O23": [10.29, 0.87, 1.55], "O25": [3.17, 8.26, -0.6], "O27": [6.79, 7.86, 6.14], "O29": [1.17, 7.4, 10.03], "O32": [4.94, 6.52, 8.54], "O33": [0.76, 5.88, 1.83], "O35": [7.61, 6.81, 1.85], "O36": [8.64, 7.58, 10.83], "O38": [8.05, 5.92, 4.37], "O41": [11.46, 2.19, 6.15], "O42": [5.94, 10.84, 7.71], "O45": [1.71, -0.65, 7.33], "O46": [10.26, 8.95, 8.89], "O48": [0.57, 8.22, 6.87], "O49": [7.66, 4.29, 2.35], "O50": [1.64, 0.11, 11.23], "O51": [9.88, 5.59, 2.66], "O58": [7.15, 3.26, 8.79], "O59": [1.91, 4.66, 9.94], "O61": [4.29, 4.81, 10.22], "O62": [3.24, 6.37, 2.9], "O63": [3.16, 2.29, 10.32], "O65": [11.25, 6.06, 8.85], "O66": [4.18, 10.15, 0.67], "O68": [10.93, 5.9, 11.48], "O70": [12.37, 10.31, 9.44], "O71": [4.88, 2.03, 5.89], "O73": [11.06, 10.96, 7.18], "O75": [2.07, 4.29, 3.53], "O78": [3.46, -0.18, 5.52], "O79": [6.45, 10.75, 5.12], "O80": [10.57, 9.49, 0.42], "O82": [5.7, 7.95, 0.55], "O83": [5.12, 3.64, 2.71], "O85": [4.55, 1.04, 3.51], "Si93": [3.1, 3.83, 10.72], "Si101": [4.66, 8.9, -0.19], "Si102": [7.09, 7.11, 0.34], "Si103": [11.43, 9.75, 8.15], "Si107": [4.77, 0.58, 5.03], "Ru109": [10.69, 1.1, 10.54]}}, {"charge": "0", "unpaired_electrons": 0, "carriers": "on or beside the defect", "lowest_of_the_charges_tried_at_fermi_levels": "above 4.12 eV", "formation_energy_in_r2scan_ev": 4.31, "bonds_of_the_added_Ru": "O at 2.06, O at 2.13, O at 2.17, O at 2.20 Å", "other_minima": [{"uncorrected_energy_over_this_in_hse06_ev": 0.18, "unpaired_electrons": 2}], "unpaired_electrons_tried_in_either_method": [0, 2, 4], "starts": {"HSE06": 2, "r²SCAN": 20}, "largest_force_ev_per_angstrom": 0.016, "relaxed_positions_of_atoms_that_moved_over_0.15_angstrom": {"Hf5": [2.99, 6.39, 9.37], "Hf6": [1.95, 9.14, 0.28], "Hf8": [0.36, 1.53, 1.61], "Hf13": [10.81, 7.88, 10.34], "Hf14": [1.62, 0.78, 9.37], "Hf15": [11.3, 4.5, 10.04], "Hf16": [1.28, 0.53, 6.1], "O19": [0.91, 11.15, 2.75], "O21": [1.66, 8.72, 2.13], "O23": [10.12, 1.08, 1.47], "O25": [3.54, 7.79, -0.37], "O26": [12.05, 2.8, 9.41], "O29": [1.52, 7.63, 10.11], "O32": [4.94, 6.44, 8.54], "O35": [7.88, 6.81, 1.74], "O36": [8.89, 7.63, 10.7], "O37": [-0.04, 2.88, 3.01], "O45": [1.51, -0.84, 7.79], "O46": [10.61, 9.12, 8.87], "O50": [1.83, -0.24, 11.42], "O52": [4.18, 5.3, 5.42], "O53": [1.69, 9.73, 4.7], "O54": [8.71, -0.82, 2.74], "O58": [7.12, 3.21, 8.72], "O59": [2.0, 4.65, 9.9], "O61": [4.42, 4.6, 10.23], "O69": [11.06, 9.36, 3.9], "O70": [11.82, 11.17, 9.46], "O74": [7.09, 5.74, 10.58], "O76": [9.4, 4.14, 9.62], "O77": [5.5, 1.11, 0.26], "O78": [3.28, -0.33, 6.02], "O80": [10.73, 9.59, 0.5], "O81": [6.79, 3.17, 4.57], "O83": [5.0, 3.3, 2.7], "O85": [4.24, 0.56, 3.7], "O87": [7.98, 0.03, 0.45], "O89": [11.31, 4.01, 0.78], "Si91": [6.59, 3.15, 2.98], "Si93": [3.13, 3.77, 10.73], "Si95": [9.31, -0.32, 1.33], "Si96": [0.93, 9.63, 3.26], "Si103": [11.7, 10.09, 8.13], "Si104": [7.07, 1.36, 0.64], "Ru109": [11.11, 1.87, 11.0]}}]}